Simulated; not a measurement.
{"formula": "InSbSe4", "space_group": "P2/m", "property": "band gap", "method": {"name": "HSE06, without phonons or spin–orbit coupling, but for the values that name the coupling", "program": "dft"}, "notes": ["HSE06's band edges were sought on its k-mesh, at points where the ground state's bands lie at or near their edges, and where its own levels pointed to a narrower gap. So a place that symmetry doesn't fix is usually taken from those bands, and is only rough.", "The change that spin–orbit coupling makes to the gap is from HSE06 made self-consistent with it.", "Coordinates of k are in the reciprocal axes of the conventional cell."], "structure": {"cell": {"a": 6.118, "b": 3.83, "c": 6.658, "beta": 90.67}, "sites": [["In", "1a", 0, 0, 0], ["Sb", "1f", 0, 0.5, 0.5], ["Se", "2m", 0.2609, 0, 0.6635], ["Se", "2n", 0.2572, 0.5, 0.1775]], "relaxed_in": "r²SCAN+rVV10", "starting_structure": "a calculated one from the Alexandria database"}, "values": {"band_gap_eV": 0.1, "gap_type": "indirect", "valence_top_at": "zone-boundary point k = (0, 0, 0.5)", "conduction_bottom_at": "near k = (0.36, 0.5, 0.46)", "least_direct_gap_eV": 0.71, "least_direct_gap_at": "Γ", "band_gap_with_spin_orbit_eV": 0.11, "least_direct_gap_with_spin_orbit_eV": 0.72}, "ground_state": {"method": "r²SCAN+rVV10", "program": "dft", "energy_above_hull_meV_per_atom": 67, "band_gap_eV": 0.0, "band_gap_with_spin_orbit_eV": 0.0, "magnetic_order": "none"}, "notes_on_the_results": {"on_the_method": {"known_error": "In our tests on 27 semiconductors to which it gave under 1 eV, HSE06 missed the measured gap by 0.2 eV on average."}}, "run_times": {"this_property": ["HSE06 single point with band energies, 4 runs (6 atoms): from 20 s (72 k-points, bands at 5 k-points) to 26 s (96 k-points, bands at 11 k-points) on 16 vCPUs (AMD EPYC), summing to 90 s.", "HSE06+SOC single point with band energies, 2 runs (6 atoms, 72 k-points): 94 s (bands at 2 k-points) and 2.2 min (bands at 5 k-points) on 16 vCPUs (AMD EPYC).", "Together these used 84 vCPU-minutes."]}}